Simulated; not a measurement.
{"formula": "RuOI2", "space_group": "Immm", "property": "plasma frequency and Fermi velocity", "method": {"name": "r²SCAN+rVV10", "program": "The DFT code and BoltzTraP2 26.3.1", "known_error": "In our tests on 28 metals, its plasma frequencies missed the measured ones by 13% in the median and were mostly too high, most of all in the magnets Fe and FeSn, at 1.7 and 2.6 times the measured."}, "notes": ["BoltzTraP2 interpolated the bands from 1514 irreducible k-points. The sums over the Fermi surface are at 300 K, without spin–orbit coupling. The plasma frequency is Drude's, unscreened. All electrons are taken to have one mean free path λ, which isn't calculated. Correlations that make electrons heavier are left out.", "These are the figures of the magnetic order that is given, and can change much with that order.", "The remaining notes are on the crystal's structure and ground state.", "Without a U, r²SCAN+rVV10 can turn an insulating oxide or halide with moments into a metal.", "The magnetic orders were compared without spin–orbit coupling, which is strong on Ru, and can change which is lowest.", "r²SCAN+rVV10 can give a metal moments that are too large, or that the real one lacks, and can choose the wrong order."], "caution": "Some of these results are doubtful; see the notes after them.", "structure": {"cell": {"a": 3.736, "b": 4.002, "c": 13.077}, "sites": [["Ru", "2a", 0, 0, 0], ["O", "2b", 0, 0.5, 0.5], ["I", "4j", 0.5, 0, 0.3587]], "relaxed_in": "r²SCAN+rVV10", "starting_structure": "a calculated one, made by putting other elements into a structure from the Materials Project or the Crystallography Open Database and relaxing it with the learned potential PET-OMat"}, "values": {"plasma_frequency_eV": 0.79, "rms_fermi_velocity_1e5_m_per_s": 2.38, "resistivity_times_mean_free_path_1e-16_ohm_m2": 201, "lowest_plasma_frequency_eV": 0.74, "highest_plasma_frequency_eV": 0.81, "resistivity_times_mean_free_path_along_best_axis_1e-16_ohm_m2": 191, "resistivity_times_mean_free_path_along_worst_axis_1e-16_ohm_m2": 219}, "ground_state": {"method": "r²SCAN+rVV10", "program": "dft", "energy_above_hull_meV_per_atom": 52, "magnetic_order": "antiferromagnetic"}, "notes_on_the_results": {"notes": ["The plasma frequency is 0.81 eV along b, 0.81 along c and 0.74 along a, with a root mean square of 0.79. On their own k-mesh, these sums have 0.10 states per eV and atom at the Fermi level.", "The resistivity times λ is 191 × 10⁻¹⁶ Ω m² along c, 197 along b and 219 along a, with a harmonic mean of 201.", "In this method it has few carriers, whose number rests on a slight overlap of the bands, so these figures are only rough.", "The remaining notes are on the crystal's structure and ground state.", "The crystal's relaxation began in space group C2/m with 4 atoms in the primitive cell, and ended within 0.03 Å of the higher symmetry of space group Immm.", "Spin–orbit coupling takes the ground state's density of states at the Fermi level from 0.11 to 0.07 per eV per atom."]}, "run_times": {"this_property": ["r²SCAN+rVV10 single point with band energies, 6 runs (8 atoms, 480 k-points, spin-polarised): from 45 s (bands at 757 k-points) to 72 s (bands at 320 k-points) on 16 vCPUs, summing to 5.7 min.", "BoltzTraP2, band interpolation and Boltzmann transport, 3 runs (8 atoms, 10 bands): from 3 s (211 irreducible k-points) to 13 s (1,514 irreducible k-points) on 4 vCPUs (AMD EPYC), summing to 19 s.", "Together these used 92 vCPU-minutes."]}}